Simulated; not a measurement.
{"subject": "α-Ga₂O₃ with Sn on 1.56% of the Ga sites (6.5×10²⁰ cm⁻³)", "series": ["Dopants on 1.56% of the Ga sites of α-Ga₂O₃ (6.5×10²⁰ cm⁻³)", "Sn on Ga in α-Ga₂O₃"], "host": {"name": "α-Ga₂O₃", "space_group": "R-3c", "conventional_vectors_ang": {"a": [4.986, 0.0, 0.0], "b": [-2.493, 4.318, 0.0], "c": [0.0, 0.0, 13.444]}, "about": "Its lattice was relaxed beforehand in our DFT code, with r²SCAN.", "conduction_edge_at": "Γ", "valence_edge_at": "0.45 of the way from Γ to X"}, "cell": {"about": "One neutral dopant in a periodic cell with the undoped lattice, so the dopants form an ordered array, all of them substitutional, with no pairs, clusters or compensating defects. It doesn't show whether so much can be dissolved, or how much of it would be active in a real sample. In particular, one neutral dopant can't form a negative DX centre by taking another's electron.", "formula": "Ga63O96Sn", "nearest_dopants_apart_ang": 12.4, "vectors_ang": [[9.971, 5.757, 4.481], [-9.971, 5.757, 4.481], [0.0, -11.514, 4.481]]}, "structure": {"method": "r²SCAN in VASP 6.6.1 (our patched build), on a k-mesh of 3×3×3, through Γ, with our own optimiser. PBEsol first relaxed 6 starts with no symmetry in a cell of 80 atoms: the dopant on its site, with its neighbours moved out or in, with a bond broken in either of two ways, and shaken. r²SCAN then relaxed the lowest few there, each with the symmetry that it nearly had, and the best once more with no symmetry and a bond stretched. The lowest, and up to three others that might be lower at this concentration, were then relaxed in this cell. A form with less symmetry is taken only if it's lower by about 0.03 eV. In r²SCAN, a dopant whose valence differs from the replaced atom's began with a moment, and unless one is given lost it, or was lower without it. A hybrid's own relaxation, which wasn't run, might trap a carrier that this leaves free.", "site": "Ga site, beside 6 O", "point_group": "3", "keeps_the_site's_symmetry": true, "dopant's_move_ang": 0.01, "bonds_ang": ["O 2.007", "O 2.007", "O 2.007", "O 2.106", "O 2.106", "O 2.106"], "the_replaced_atom's_bonds_ang": ["O 1.927", "O 1.927", "O 1.927", "O 2.071", "O 2.071", "O 2.071"], "atoms_near_the_dopant_ang": ["Sn 0.000 0.000 0.000", "O -1.813 0.116 -0.852", "O 1.007 1.512 -0.852", "O 0.805 -1.628 -0.852", "O -0.742 -1.350 1.435", "O -0.799 1.318 1.435", "O 1.541 0.033 1.435", "Ga 0.000 0.000 2.931", "Ga -2.561 1.473 0.594", "Ga 0.005 -2.955 0.594", "Ga 2.557 1.481 0.594", "O -1.501 -2.877 -0.825", "O -1.741 2.738 -0.825", "O 3.242 0.139 -0.825", "Ga -2.519 -1.478 -1.690", "Ga -0.021 2.920 -1.690", "Ga 2.540 -1.442 -1.690", "O 1.734 -0.123 -3.060", "O -0.974 -1.440 -3.060", "O -0.760 1.563 -3.060", "Ga -2.509 -1.449 2.250", "Ga 0.000 2.897 2.250", "Ga 2.509 -1.449 2.250", "Ga 2.509 1.456 -2.271", "Ga 0.006 -2.901 -2.271", "Ga -2.515 1.445 -2.271", "O -3.470 -0.005 1.409", "O 1.731 3.007 1.409", "O 1.739 -3.003 1.409", "Ga 0.000 0.000 -3.903", "O 0.986 -1.446 3.658", "O 0.759 1.577 3.658", "O -1.745 -0.131 3.658"]}, "lattice_strain": {"method": "r²SCAN in VASP 6.6.1 (our patched build): the doped cell's stress, less the undoped cell's and corrected for the plane waves' cutoff and the forces left on its atoms, over the host's stiffness. This is the strain that would free the cell, to first order, averaged over the dopant's orientations. It includes the free carriers' own effect. The bands below are at the undoped lattice, and the gap's further change is the undoped host's under this strain, in r²SCAN.", "known_error": "Against measured lattices, for 17 dopants in Si, Ge, diamond, GaAs, GaSb and two oxides, the median error in the strain over the dopants' density was 0.25 Å³, or 9%, with every sign right, which passed our check. In those oxides, Nb's in SrTiO₃ was 1% too large, and Sn's in In₂O₃ 37% too small. It has no layered host.", "mean_linear_strain_percent": 0.274, "by_axis_percent": {"across c": 0.286, "along c": 0.249}, "linear_strain_over_the_dopants'_density_ang3": 4.22, "gap's_further_change_eV": -0.092}, "bands": {"method": "Each method is a self-consistent run in VASP 6.6.1 (our patched build) on the structure above, with a Gaussian smearing of 0.08 eV and no spin–orbit coupling. Our own script unfolds its orbitals by projecting them on the host's Bloch states. A doped cell's band edge is where most of the weight of the host's edge state has gone, so the dopant's own states may lie in the gap beyond it. Where the dopant splits degenerate states, an edge or valley is the mean of those that fold onto one k-point of the cell. Changes are from the same cell with no dopant, and an edge's own shift is against the mean potential at the cores of the host's atoms beyond the dopant's neighbours. A share on an atom is that of the weight within all the atoms' spheres. Carriers count as free where over half of their orbital (or 35%, if that gives a whole number of them) lies on the host's few states nearest the edge, or nearly all on its nearest dozen, and the edge itself holds some. Two filled orbitals that share one such state evenly count as one. The plane waves reach 430 eV, with the PAW files Ga_d_GW, O_GW and Sn_d. The undoped host's Fermi surface for that many carriers comes from fine k-meshes of its primitive cell, in the same method, at 0 K, and gives the rigid bands' values. The unfolded band's shift and slope at one pair of k-points then give the values with the dopant, and those with the same carriers in a uniform background in its place. Those points lie away from the array's Bragg planes, on HSE06's surface for the nearest of 0.5, 1, 2 or 3 carriers in the cell. An ordered array also slows an orbital just by mixing in the host's states that it folds nearby, as a random alloy wouldn't. So the slope is divided by that which the same mixture of up to 14 of the nearest would have in the rigid bands. The Fermi level and the edges keep the array's repulsion between those states, except among nearly level ones, whose mean is taken. The optical mass is ne²/ε₀ωp², with ωp unscreened, so a measured plasma edge lies lower by about √ε∞. It has no enhancement by phonons. None of these functionals has the carriers' dynamical screening, which narrows a real doped crystal's gap, and only the hybrid has part of their exchange. The array folds host states near the conduction edge onto each other, and the dopant's self-consistent potential mixes them. The scattering potential is the root-mean-square matrix element between those that first become nearly level, about 1.04 eV from the edge and 0.59 Å⁻¹ apart, times the cell's volume. Where a second band is nearly level at the same wavevector, the mean includes the element with it too, which may be zero by symmetry. In the Born approximation the rate of scattering between them goes as its square. It isn't a mobility, and says nothing of scattering between other states. It's left out where the dopant mixes them strongly with further levels.", "known_error": "The masses missed our check against measured plasma energies: for 10 pairs of host and dopant, HSE06's median error was 32%, and the meta-GGAs' 19 to 34%. In HSE06, Mo in In₂O₃ got no mass, and counts as a miss. P in Ge was within 1%, Sn in In₂O₃ about 10% too light, C in GaAs 45% too heavy, and Nb in SrTiO₃ 65% too light. Two labs' masses for Al in ZnO themselves differ by a factor of 1.8. The rise of the absorption edge, or of the Fermi level over the valence edge, missed our check: for 10 donors in oxides and GaN, HSE06's was always above the measured one, by a median of 0.24 eV, or 82%, and the meta-GGAs' by 0.23 to 0.29 eV. It had the right order in 39 of the 41 pairs of one lab's samples that differ by over 0.05 eV. The gap's narrowing by carriers missed our check: for Si in β-Ga₂O₃ and Zn in GaAs, HSE06 gave only about 12% of that inferred from measurements, and the meta-GGAs about 5%. In our tests on F in ZnO and Al in Si, a cutoff of 620 eV with finer grids moved the meta-GGAs' change of gap, Fermi level and mass by at most 1%. For Al in 54 atoms of Si, a finer k-mesh moved HSE06's by 3%, 1% and under 1%. The array's shape matters. For 147 dopants in two shapes of cell, scaled to one concentration, r²SCAN's change of gap differed by a median of 0.012 eV (28% of it), and for one in ten by over 0.04 eV, or more than its own size. Between two shapes of cell, for 120 donors and acceptors in r²SCAN, the dopant's effect on the Fermi level differed by a median of 0.006 eV (2% of its depth), and for one in ten by over 0.04 eV (9%). Its effect on the mass differed by under 4% of the mass for nine in ten.", "r²SCAN, a meta-GGA": {"k_mesh": "3×3×3, through Γ", "spin": "It was run without spin.", "outcome": "Each dopant gives 1 free electron to the host's conduction band, or 6.5×10²⁰ cm⁻³.", "undoped_gap_eV": 3.513, "gap_change_eV": -0.042, "conduction_edge": {"shift_eV": -0.067, "weight_kept_percent": 99, "on_the_dopant_percent": 2.1}, "valence_edge": {"shift_eV": -0.026, "weight_kept_percent": 98, "on_the_dopant_percent": 0.1}, "free_electrons": {"with_the_dopant": {"fermi_level_above_the_conduction_edge_eV": 0.87, "fermi_level_above_the_valence_edge_eV": 4.341, "optical_mass_in_electron_masses": 0.377, "unscreened_plasma_energy_eV": 1.54}, "undoped_in_a_uniform_background": {"gap_change_eV": -0.009, "fermi_level_above_the_conduction_edge_eV": 0.885, "optical_mass_in_electron_masses": 0.373, "unscreened_plasma_energy_eV": 1.55}, "undoped_with_rigid_bands": {"fermi_level_above_the_conduction_edge_eV": 0.883, "optical_mass_in_electron_masses": 0.373, "optical_mass_by_axis": {"across c": 0.368, "along c": 0.384}, "unscreened_plasma_energy_eV": 1.55, "states_at_the_fermi_level_per_eV_cm3": 1.3e+21}, "rigid_bands'_change_with_spin_orbit_coupling": {"fermi_level's_depth_eV": 0.0, "optical_mass_percent": 0}}, "band_at_the_fermi_surface": {"slope_over_the_undoped_band's": 0.99, "with_only_the_seven_nearest_put_down_to_the_array": 0.99, "with_the_array's_own_slowing": 0.97, "weight_kept_percent": 96, "on_the_dopant_percent": 3.2, "mostly_in_its_shell": "s", "on_the_replaced_atom_when_undoped_percent": 0.8}, "scattering_potential_for_electrons_eV_ang3": 100.0}, "TASK, a meta-GGA made for band gaps": {"k_mesh": "3×3×3, through Γ", "spin": "It was run without spin.", "outcome": "Each dopant gives 1 free electron to the host's conduction band, or 6.5×10²⁰ cm⁻³.", "undoped_gap_eV": 4.573, "gap_change_eV": -0.066, "conduction_edge": {"shift_eV": -0.092, "weight_kept_percent": 98, "on_the_dopant_percent": 2.7}, "valence_edge": {"shift_eV": -0.026, "weight_kept_percent": 98, "on_the_dopant_percent": 0.1}, "free_electrons": {"with_the_dopant": {"fermi_level_above_the_conduction_edge_eV": 0.798, "fermi_level_above_the_valence_edge_eV": 5.305, "optical_mass_in_electron_masses": 0.396, "unscreened_plasma_energy_eV": 1.5}, "undoped_in_a_uniform_background": {"gap_change_eV": -0.018, "fermi_level_above_the_conduction_edge_eV": 0.825, "optical_mass_in_electron_masses": 0.386, "unscreened_plasma_energy_eV": 1.52}, "undoped_with_rigid_bands": {"fermi_level_above_the_conduction_edge_eV": 0.822, "optical_mass_in_electron_masses": 0.387, "optical_mass_by_axis": {"across c": 0.381, "along c": 0.401}, "unscreened_plasma_energy_eV": 1.52, "states_at_the_fermi_level_per_eV_cm3": 1.4e+21}}, "band_at_the_fermi_surface": {"slope_over_the_undoped_band's": 0.98, "with_only_the_seven_nearest_put_down_to_the_array": 0.98, "with_the_array's_own_slowing": 0.93, "weight_kept_percent": 93, "on_the_dopant_percent": 4.7, "mostly_in_its_shell": "s", "on_the_replaced_atom_when_undoped_percent": 0.9}, "scattering_potential_for_electrons_eV_ang3": 140.0}, "LAK, a meta-GGA made for gaps and bonding": {"k_mesh": "3×3×3, through Γ", "spin": "It was run without spin.", "outcome": "Each dopant gives 1 free electron to the host's conduction band, or 6.5×10²⁰ cm⁻³.", "undoped_gap_eV": 3.834, "gap_change_eV": -0.038, "conduction_edge": {"shift_eV": -0.064, "weight_kept_percent": 99, "on_the_dopant_percent": 2.2}, "valence_edge": {"shift_eV": -0.026, "weight_kept_percent": 98, "on_the_dopant_percent": 0.1}, "free_electrons": {"with_the_dopant": {"fermi_level_above_the_conduction_edge_eV": 0.851, "fermi_level_above_the_valence_edge_eV": 4.648, "optical_mass_in_electron_masses": 0.379, "unscreened_plasma_energy_eV": 1.53}, "undoped_in_a_uniform_background": {"gap_change_eV": -0.006, "fermi_level_above_the_conduction_edge_eV": 0.865, "optical_mass_in_electron_masses": 0.376, "unscreened_plasma_energy_eV": 1.54}, "undoped_with_rigid_bands": {"fermi_level_above_the_conduction_edge_eV": 0.864, "optical_mass_in_electron_masses": 0.376, "optical_mass_by_axis": {"across c": 0.37, "along c": 0.388}, "unscreened_plasma_energy_eV": 1.54, "states_at_the_fermi_level_per_eV_cm3": 1.3e+21}}, "band_at_the_fermi_surface": {"slope_over_the_undoped_band's": 0.99, "with_only_the_seven_nearest_put_down_to_the_array": 0.99, "with_the_array's_own_slowing": 0.97, "weight_kept_percent": 97, "on_the_dopant_percent": 3.2, "mostly_in_its_shell": "s", "on_the_replaced_atom_when_undoped_percent": 0.9}, "scattering_potential_for_electrons_eV_ang3": 99.0}, "no_result": {"HSE06": "It wasn't run in this cell."}, "agreement": "The methods agree on the number of free carriers. At the undoped lattice the gap narrows in r²SCAN, TASK and LAK. Against the rigid bands', the optical mass changes by no more than 8% in r²SCAN, TASK and LAK."}, "run_times": ["PBEsol relaxation of a doped cell in VASP, 6 runs (80 atoms): 218 to 881 s each on 8 vCPUs (AMD EPYC).", "r²SCAN relaxation of a doped cell in VASP, 3 runs (80 to 160 atoms): 1,895 to 4,876 s each on 32 vCPUs (AMD EPYC, Intel Xeon).", "r²SCAN bands of the doped cell in VASP (160 atoms): 3,776 s on 32 vCPUs (AMD EPYC).", "r²SCAN bands of the undoped cell in VASP (160 atoms): 2,200 s on 32 vCPUs (AMD EPYC).", "r²SCAN bands of the undoped cell with carriers in a uniform background in VASP (160 atoms): 1,874 s on 32 vCPUs (Intel Xeon).", "TASK bands of the doped cell in VASP (160 atoms): 1,944 s on 32 vCPUs (AMD EPYC).", "TASK bands of the undoped cell in VASP (160 atoms): 2,181 s on 32 vCPUs (AMD EPYC).", "TASK bands of the undoped cell with carriers in a uniform background in VASP (160 atoms): 2,234 s on 32 vCPUs (AMD EPYC).", "LAK bands of the doped cell in VASP (160 atoms): 2,050 s on 32 vCPUs (AMD EPYC).", "LAK bands of the undoped cell in VASP (160 atoms): 1,767 s on 32 vCPUs (AMD EPYC).", "LAK bands of the undoped cell with carriers in a uniform background in VASP (160 atoms): 1,896 s on 32 vCPUs (Intel Xeon).", "r²SCAN stress of the doped cell in VASP (160 atoms): 2,767 s on 32 vCPUs (AMD EPYC).", "r²SCAN stress of the undoped cell in VASP (160 atoms): 3,319 s on 32 vCPUs (AMD EPYC)."]}